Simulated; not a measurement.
{"material": "amorphous SiO₂/largely crystalline HfO₂ with an oxide layer of 75% P and 25% Li", "family": "dipole layers between amorphous silica and largely crystalline hafnia", "design": {"dopant": "Li", "codopant": "P", "share": 75}, "added_cations_1e14_per_cm2": {"Li": 1.81, "P": 5.44}, "method": "Learned potentials made this structure. NEP89 quenched the two films, and PET-MAD relaxed them, and then, with every mass set to 25 u, melted the middle of the stack at 5000 K, held it at 3200 K for 4.5 ps, cooled it to 1400 K in 9 ps and then to 100 K, and relaxed it. r²SCAN at 500 eV (PAW, Γ point, dipole correction) then relaxed it for up to 12 steps, towards 0.12 eV/Å. Atoms tagged 0 stayed where the potentials put them, and those tagged 2 moved as one body. The undoped stacks' and crystalline oxides' values were calculated beforehand in the DFT code, with the same PAW files. A threshold shift is the vacuum step of a blank, which is the same stack with a layer of HfO₂, less this stack's. In trials with P alone, no chain of bonds joined the silica to the hafnia in 3 of 16 cells. The shift of such a cell is that of two separate faces with the oxide between them, and not of a bonded gate stack.", "check_against_measurements": "This method missed its check: for six elements, differences between mean shifts were 0.32 V off, where 0.25 was allowed and predicting no change gives 0.44. That supports a large change's direction, and not its size. The other quantities are unchecked. No measured shift was compared for Li. No measured shift was compared for P.", "limits": "There is no silicon channel, gate metal or fixed charge, and the layer was put at the interface by hand. The potentials have no explicit long-range electrostatics. PET-MAD's energies favour large dipoles more than r²SCAN's do, so it probably exaggerates differences between layers. The slab's free faces can set its gap. The melt's height is fixed by an assumed volume for each oxide, which the added thickness mostly repeats.", "note": "This is one small glass. Its step scatters from glass to glass by 0.6 to 1.2 V, depending on the layer, so only the mean of many is a prediction. A state's shares are as the DFT code divides it among the atoms, and another division would give other shares.", "zero_of_the_shifts": "The blank only adds HfO₂ to HfO₂, which should shift nothing, yet its vacuum step lies 0.26 ± 0.05 V from that of the stack with no layer, for an unknown cause. So the zero of these shifts is unsure by about that much, and those from the blank were mostly more negative than the measured ones.", "threshold_shift_of_all_cells_V": {"mean": -0.681, "standard_error": 0.123, "cells": 127, "mean_from_the_stack_with_no_layer": -0.417}, "r2SCAN": {"vacuum_step_hafnia_less_silica_eV": -3.258, "slab_gap_eV": 2.243, "highest_filled_state_shares": {"O": 0.95, "Si": 0.05, "Hf": 0.0, "P": 0.0, "Li": 0.0}, "lowest_empty_state_shares": {"O": 0.42, "Si": 0.0, "Hf": 0.58, "P": 0.0, "Li": 0.0}, "threshold_shift_V": 2.29, "largest_force_left_eV_per_angstrom": 0.439, "dopants": {"Li": {"effective_coordination_number": 2.6, "oxygen_bond_angstrom": 1.955, "share_of_its_oxygens_on_Si": 0.0, "share_of_its_oxygens_on_Hf": 0.5}, "P": {"effective_coordination_number": 3.91, "oxygen_bond_angstrom": 1.538, "share_of_its_oxygens_on_Si": 0.13, "share_of_its_oxygens_on_Hf": 0.74}}, "Si_O_Si_bridges": 47, "oxygens_on_one_Si": 3, "O_O_bonds": 0}, "structure_from_the_learned_potentials": {"cell_angstrom": [10.5, 10.5, 30.0], "elements": "O O O Si O O Si O O Si Si Si O O Si Si O Si O Si O Si Si Si O O Si O Si O O O Si Si O O Si O O Si O O Si O O O O O O O O O O Si O Si Si O O Si O O O O O O O O Si O O O O Hf Hf O O O O O O O O Hf Hf O O Hf O O O Hf O O O O Hf Hf O O O O Hf O Hf O O O Hf O Hf Hf O O O O O Hf Hf Hf O O O Hf Hf O O Hf O Hf O O O Hf O Hf O O O O Hf O Hf O O P O O P O Li P O O Li O O O O O P O O O O P P O", "tags": "011011110011110001000010000011011101011110111101000011001110011110001010212112212221211212111111112222111222212212111221122122111222221121122211111111111111111111111111", "positions_angstrom": [[9.99, 1.163, 5.487], [8.89, 1.628, 9.68], [4.33, 8.591, 13.083], [6.334, 0.602, 7.277], [10.091, 8.341, 9.459], [7.653, 5.403, 12.458], [7.957, 3.836, 12.022], [9.376, 5.514, 10.483], [8.33, 4.993, 7.98], [7.31, 4.896, 9.244], [10.453, 1.973, 9.441], [4.081, 8.593, 9.833], [6.482, 1.348, 10.808], [0.438, 3.261, 10.228], [10.016, 8.405, 7.868], [2.273, 7.023, 7.097], [2.165, 5.665, 6.199], [8.214, 6.342, 11.244], [5.89, 4.426, 8.563], [10.462, 2.546, 6.276], [2.137, 4.033, 8.268], [7.879, 7.685, 6.054], [3.926, 4.434, 11.955], [8.198, 4.75, 6.363], [9.816, 9.944, 7.367], [5.176, 10.099, 6.725], [4.969, 8.501, 6.947], [7.59, 0.715, 6.258], [5.884, 1.946, 12.183], [7.122, 6.355, 10.014], [8.616, 7.689, 7.491], [4.699, 3.047, 12.096], [0.026, 4.564, 11.175], [9.586, 8.867, 10.904], [2.608, 6.528, 8.622], [7.443, 3.798, 10.449], [9.007, 10.452, 6.042], [0.317, 5.433, 12.664], [3.672, 4.621, 10.374], [7.673, 0.628, 9.993], [2.794, 0.017, 11.906], [3.49, 7.952, 6.502], [3.83, 7.173, 12.45], [8.84, 7.722, 11.775], [8.392, 9.949, 10.82], [5.212, 0.654, 12.931], [8.546, 9.016, 5.29], [9.512, 3.524, 12.13], [6.987, 0.029, 8.642], [0.841, 7.789, 7.146], [8.214, 6.169, 5.52], [1.482, 3.083, 5.916], [3.768, 7.368, 10.851], [4.323, 10.005, 12.218], [6.249, 7.796, 6.209], [5.566, 3.624, 7.164], [2.422, 5.13, 9.453], [4.649, 5.768, 12.609], [0.981, 0.794, 9.891], [2.477, 4.132, 6.684], [10.492, 2.224, 7.859], [7.104, 2.747, 12.894], [4.947, 9.625, 10.757], [2.611, 9.307, 9.604], [2.356, 6.861, 13.115], [5.664, 2.043, 7.477], [4.088, 3.887, 6.536], [4.992, 8.235, 8.536], [1.715, 10.129, 10.726], [6.736, 4.058, 6.116], [1.301, 5.449, 10.517], [9.41, 3.754, 5.933], [3.68, 0.41, 22.696], [8.653, 0.453, 20.457], [2.267, 5.666, 23.181], [3.376, 3.858, 15.868], [4.881, 9.134, 20.797], [8.888, 2.168, 24.661], [8.89, 9.164, 24.662], [2.758, 5.582, 21.128], [1.152, 0.417, 22.896], [6.403, 3.918, 22.896], [0.83, 9.167, 24.708], [9.429, 5.987, 17.111], [10.184, 0.416, 24.288], [10.371, 9.55, 20.623], [2.692, 6.796, 18.934], [2.268, 9.166, 23.181], [5.482, 7.423, 18.806], [8.889, 5.668, 24.663], [3.448, 9.094, 18.028], [6.708, 5.895, 19.244], [6.204, 3.937, 19.508], [4.584, 0.723, 18.48], [7.925, 5.771, 20.972], [10.327, 2.896, 16.844], [3.968, 7.378, 20.426], [6.251, 2.079, 18.692], [8.932, 7.411, 22.704], [3.638, 9.164, 24.654], [8.932, 0.412, 22.705], [0.83, 2.167, 24.709], [1.649, 7.495, 17.295], [3.212, 3.739, 19.218], [1.643, 4.99, 19.527], [6.404, 0.419, 22.896], [3.679, 3.914, 22.698], [1.151, 3.916, 22.893], [4.932, 7.416, 24.283], [9.684, 1.526, 18.944], [7.52, 9.168, 23.189], [2.266, 2.168, 23.18], [7.934, 9.061, 21.072], [6.078, 2.167, 24.709], [5.275, 5.878, 20.78], [4.732, 5.461, 17.303], [2.256, 8.841, 20.908], [4.931, 0.416, 24.281], [10.184, 3.916, 24.287], [9.404, 4.02, 20.695], [4.959, 2.015, 20.69], [1.153, 7.416, 22.895], [6.405, 7.418, 22.898], [4.448, 4.019, 20.694], [4.932, 3.916, 24.282], [6.078, 5.666, 24.71], [8.544, 6.969, 18.777], [4.821, 7.665, 16.876], [7.112, 0.439, 19.33], [7.518, 2.168, 23.188], [3.637, 2.165, 24.651], [3.639, 5.668, 24.653], [0.832, 5.665, 24.708], [10.184, 7.416, 24.287], [8.389, 5.57, 15.241], [9.191, 7.491, 20.624], [3.681, 7.412, 22.696], [8.122, 2.313, 21.064], [10.492, 5.912, 20.537], [8.929, 3.915, 22.705], [7.519, 5.667, 23.19], [6.078, 9.169, 24.709], [4.012, 0.277, 20.486], [0.685, 3.409, 20.368], [10.282, 7.585, 16.557], [4.71, 4.207, 16.426], [9.087, 4.029, 18.67], [0.827, 5.559, 17.711], [9.305, 2.609, 17.896], [2.544, 4.357, 12.889], [1.356, 3.871, 15.877], [4.005, 10.335, 17.263], [1.975, 0.486, 19.906], [3.11, 7.422, 16.02], [3.206, 2.402, 17.36], [7.864, 2.313, 17.434], [3.032, 0.696, 16.552], [0.5, 9.37, 11.536], [5.216, 2.942, 17.137], [0.981, 8.966, 18.612], [1.273, 9.614, 19.942], [7.27, 5.437, 17.278], [1.313, 5.414, 14.908], [5.169, 9.694, 16.477], [5.92, 4.529, 15.333], [1.606, 5.517, 13.454], [6.964, 5.649, 15.749], [6.285, 7.005, 15.573]]}, "structure_after_r2SCAN": {"cell_angstrom": [10.5, 10.5, 30.0], "elements": "O O O Si O O Si O O Si Si Si O O Si Si O Si O Si O Si Si Si O O Si O Si O O O Si Si O O Si O O Si O O Si O O O O O O O O O O Si O Si Si O O Si O O O O O O O O Si O O O O Hf Hf O O O O O O O O Hf Hf O O Hf O O O Hf O O O O Hf Hf O O O O Hf O Hf O O O Hf O Hf Hf O O O O O Hf Hf Hf O O O Hf Hf O O Hf O Hf O O O Hf O Hf O O O O Hf O Hf O O P O O P O Li P O O Li O O O O O P O O O O P P O", "tags": "011011110011110001000010000011011101011110111101000011001110011110001010212112212221211212111111112222111222212212111221122122111222221121122211111111111111111111111111", "positions_angstrom": [[9.99, 1.163, 5.487], [8.939, 1.596, 9.701], [4.405, 8.585, 13.07], [6.334, 0.602, 7.277], [10.118, 8.312, 9.459], [7.746, 5.373, 12.482], [8.021, 3.807, 12.022], [9.513, 5.523, 10.564], [8.33, 4.993, 7.98], [7.31, 4.896, 9.244], [10.492, 1.95, 9.435], [4.097, 8.595, 9.83], [6.56, 1.3, 10.814], [0.49, 3.224, 10.24], [10.016, 8.405, 7.868], [2.273, 7.023, 7.097], [2.165, 5.665, 6.199], [8.304, 6.322, 11.27], [5.89, 4.426, 8.563], [10.462, 2.546, 6.276], [2.137, 4.033, 8.268], [7.879, 7.685, 6.054], [4.126, 4.428, 11.854], [8.198, 4.75, 6.363], [9.816, 9.944, 7.367], [5.176, 10.099, 6.725], [4.969, 8.501, 6.947], [7.59, 0.715, 6.258], [5.98, 1.899, 12.176], [7.207, 6.34, 10.047], [8.616, 7.689, 7.491], [4.843, 3.024, 11.984], [0.114, 4.502, 11.211], [9.631, 8.84, 10.907], [2.608, 6.528, 8.622], [7.504, 3.801, 10.448], [9.007, 10.452, 6.042], [0.525, 5.245, 12.794], [3.774, 4.629, 10.307], [7.727, 0.584, 9.974], [2.829, 0.004, 11.917], [3.49, 7.952, 6.502], [3.966, 7.159, 12.432], [8.913, 7.702, 11.814], [8.42, 9.892, 10.798], [5.25, 0.647, 12.936], [8.546, 9.016, 5.29], [9.574, 3.499, 12.145], [6.987, 0.029, 8.642], [0.841, 7.789, 7.146], [8.214, 6.169, 5.52], [1.482, 3.083, 5.916], [3.788, 7.365, 10.851], [4.365, 10.001, 12.208], [6.249, 7.796, 6.209], [5.566, 3.624, 7.164], [2.469, 5.122, 9.446], [4.813, 5.766, 12.526], [1.031, 0.778, 9.876], [2.477, 4.132, 6.684], [10.492, 2.224, 7.859], [7.185, 2.707, 12.898], [4.974, 9.623, 10.748], [2.632, 9.294, 9.609], [2.526, 6.762, 13.178], [5.664, 2.043, 7.477], [4.088, 3.887, 6.536], [4.992, 8.235, 8.536], [1.748, 10.121, 10.729], [6.736, 4.058, 6.116], [1.433, 5.374, 10.62], [9.41, 3.754, 5.933], [5.419, 0.564, 22.697], [10.248, 0.63, 20.408], [4.007, 5.821, 23.182], [4.773, 3.864, 15.621], [6.527, 9.225, 20.685], [10.627, 2.322, 24.662], [10.629, 9.318, 24.663], [4.438, 5.727, 21.111], [2.892, 0.571, 22.897], [8.143, 4.072, 22.897], [2.57, 9.322, 24.709], [11.075, 5.656, 16.61], [11.923, 0.57, 24.289], [12.066, 9.988, 20.771], [4.348, 6.889, 18.844], [4.008, 9.321, 23.183], [7.03, 7.408, 18.716], [10.628, 5.822, 24.664], [4.77, 9.157, 17.948], [8.396, 6.002, 19.173], [7.761, 4.026, 19.4], [6.119, 0.676, 18.383], [9.589, 5.889, 20.998], [11.606, 3.274, 16.75], [5.639, 7.445, 20.366], [7.657, 2.172, 18.58], [10.671, 7.565, 22.705], [5.378, 9.319, 24.655], [10.671, 0.566, 22.706], [2.569, 2.322, 24.71], [2.957, 7.563, 17.34], [4.814, 3.85, 19.232], [3.268, 5.126, 19.508], [8.143, 0.573, 22.897], [5.418, 4.068, 22.699], [2.89, 4.071, 22.894], [6.671, 7.571, 24.284], [11.185, 1.702, 18.772], [9.259, 9.322, 23.19], [4.006, 2.322, 23.182], [9.64, 9.232, 21.048], [7.817, 2.321, 24.71], [6.973, 5.989, 20.761], [6.016, 5.456, 17.144], [3.933, 9.084, 20.927], [6.67, 0.57, 24.283], [11.923, 4.07, 24.288], [11.02, 4.193, 20.68], [6.492, 2.105, 20.587], [2.892, 7.57, 22.896], [8.144, 7.572, 22.899], [6.094, 4.146, 20.654], [6.671, 4.071, 24.283], [7.818, 5.82, 24.711], [10.08, 7.1, 18.816], [6.04, 7.584, 16.904], [8.662, 0.677, 19.335], [9.258, 2.322, 23.189], [5.376, 2.319, 24.653], [5.378, 5.822, 24.654], [2.571, 5.82, 24.709], [11.923, 7.57, 24.288], [9.637, 5.697, 14.957], [10.822, 7.596, 20.535], [5.42, 7.567, 22.698], [9.812, 2.463, 21.097], [12.161, 6.051, 20.545], [10.668, 4.069, 22.706], [9.258, 5.822, 23.191], [7.817, 9.323, 24.71], [5.588, 0.335, 20.415], [2.264, 3.534, 20.279], [11.699, 7.451, 16.427], [6.08, 4.226, 16.257], [10.484, 4.186, 18.686], [2.363, 5.612, 17.739], [10.682, 2.826, 17.853], [2.814, 4.256, 12.912], [2.92, 3.659, 15.352], [5.433, 10.344, 17.175], [3.603, 0.568, 19.656], [4.312, 7.382, 15.998], [4.63, 2.444, 17.297], [9.27, 2.485, 17.363], [4.499, 0.775, 16.499], [0.539, 9.362, 11.537], [6.536, 2.98, 17.032], [2.338, 8.847, 18.892], [2.849, 9.777, 19.991], [8.802, 5.507, 17.143], [1.77, 5.147, 14.955], [6.51, 9.607, 16.378], [7.316, 4.57, 15.266], [1.858, 5.383, 13.442], [8.313, 5.762, 15.661], [7.534, 7.064, 15.574]]}, "run_times": ["melt and quench of 2 cells with the learned potential PET-MAD, 64 runs (168 atoms): 2,181 to 4,657 s each on 4 vCPUs (AMD EPYC, Intel Xeon).", "r²SCAN relaxation, 128 runs (168 atoms): 106 to 568 s each on 16 vCPUs (AMD EPYC, Intel Xeon).", "HSE06 single point, 4 runs (168 atoms): 390 to 736 s each on 16 vCPUs (AMD EPYC, Intel Xeon)."]}